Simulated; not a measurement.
{"material": "Li2AuIn", "structure_type": "space group F-43m", "space_group": "F-43m (216)", "method": "Plane-wave PAW DFT, on a perfect, fully ordered crystal. r²SCAN, PBEsol and RPBE each relaxed it at 0 K within its space group, and searched its primitive cell for a lower electronic or magnetic state. Each keeps its own lattice. The main method is r²SCAN, whose lattice and moments any further method takes, with no such search. Spin–orbit coupling is left out unless it's named. Each film or square line is a flawless single crystal at 295 K, with the bulk's bands, and with walls that are assumed to scatter every electron diffusely. Grain boundaries, liners, surface states and confinement are left out, so the narrowest widths only show that model's limit. It's solved in the relaxation-time approximation, in which each state takes the transport time of the nearest patch of the Fermi surface in the bulk's full Boltzmann solution for scattering by phonons. A mean is over 192 evenly spread orientations, as for long grains in series.", "lab_check": "This model passed its lab check on elemental metals' films. With diffuse faces the main method differed from 16 measured rises in resistivity of thin single-crystal films, of 6 elemental metals and nearly all from one laboratory, by 39% on average (12 too low), where our limit for passing is 50%, and gave about half of the one magnet's. It differed from 12 less certain values by a factor of 1.5 on average. An earlier study of this model missed a stricter limit on more films. Lines are unchecked. No compound has a firm check.", "conventional_cell_by_method": {"r²SCAN": {"a_A": 6.4785}, "PBEsol": {"a_A": 6.4356}, "RPBE": {"a_A": 6.6224}}, "primitive_cell_in_r²SCAN": {"vectors_A": [[0.0, 3.2393, 3.2393], [3.2393, 0.0, 3.2393], [3.2393, 3.2393, 0.0]], "fractional_sites": [["Li", 0.0, 0.0, 0.0], ["Li", 0.25, 0.25, 0.25], ["Au", 0.5, 0.5, 0.5], ["In", 0.75, 0.75, 0.75]]}, "doubts": ["Some of these results are doubtful; see the notes after them."], "largest_difference_from_a_fuller_solution_on_the_Cartesian_axes_at_5_to_20_nm_percent": {"r²SCAN": 0.3, "PBEsol": 0.6, "RPBE": 0.5, "r²SCAN with spin–orbit coupling": 0.5}, "widths_nm": [2, 3, 4, 5, 7, 10, 15, 20, 30, 50], "mean_resistivity_uohm_cm": {"r²SCAN": {"bulk": 8.93, "film": [29.6, 23.4, 20.1, 18.0, 15.5, 13.6, 12.0, 11.2, 10.4, 9.76], "line": [55.9, 40.4, 32.6, 27.9, 22.4, 18.3, 15.0, 13.4, 11.8, 10.6]}, "PBEsol": {"bulk": 8.7, "film": [28.9, 22.9, 19.7, 17.6, 15.2, 13.3, 11.7, 10.9, 10.1, 9.52], "line": [54.8, 39.6, 32.0, 27.3, 21.9, 17.9, 14.7, 13.1, 11.5, 10.3]}, "RPBE": {"bulk": 12.3, "film": [34.8, 28.0, 24.3, 22.0, 19.3, 17.2, 15.5, 14.6, 13.8, 13.2], "line": [62.0, 45.6, 37.3, 32.2, 26.4, 22.0, 18.6, 16.9, 15.3, 14.0]}, "r²SCAN with spin–orbit coupling": {"bulk": 9.39, "film": [30.5, 24.2, 20.8, 18.7, 16.1, 14.1, 12.5, 11.7, 10.9, 10.2], "line": [57.3, 41.5, 33.5, 28.7, 23.1, 18.9, 15.6, 13.9, 12.3, 11.1]}}, "least_and_most_of_the_orientations_tried_in_r²SCAN_uohm_cm": {"film": {"5 nm": [16.4, 19.1], "10 nm": [12.8, 14.1], "20 nm": [10.8, 11.4]}, "line": {"5 nm": [24.9, 29.0], "10 nm": [17.1, 18.9], "20 nm": [13.0, 13.8]}}, "by_top_face_in_r²SCAN_uohm_cm": {"(001), with the current along [110]": {"film": {"5 nm": 19.0, "10 nm": 14.1, "20 nm": 11.4}, "line": {"5 nm": 28.7, "10 nm": 18.5, "20 nm": 13.4}}, "(001), with the current at right angles to [110]": {"film": {"5 nm": 19.0, "10 nm": 14.1, "20 nm": 11.4}, "line": {"5 nm": 28.8, "10 nm": 18.5, "20 nm": 13.4}}, "(110), with the current along [1-10]": {"film": {"5 nm": 16.4, "10 nm": 12.8, "20 nm": 10.8}, "line": {"5 nm": 28.8, "10 nm": 18.5, "20 nm": 13.4}}, "(110), with the current at right angles to [1-10]": {"film": {"5 nm": 17.7, "10 nm": 13.5, "20 nm": 11.2}, "line": {"5 nm": 28.9, "10 nm": 18.8, "20 nm": 13.7}}, "(111), with the current along [10-1]": {"film": {"5 nm": 18.5, "10 nm": 13.7, "20 nm": 11.2}, "line": {"5 nm": 29.0, "10 nm": 18.7, "20 nm": 13.5}}, "(111), with the current at right angles to [10-1]": {"film": {"5 nm": 18.5, "10 nm": 13.7, "20 nm": 11.2}, "line": {"5 nm": 27.5, "10 nm": 18.1, "20 nm": 13.3}}}, "mean_resistivity_of_a_10_nm_line": {"range_across_methods_as_percent_of_their_mean": 21.0, "over_copper's_in_the_same_functional": {"r²SCAN": 2.25, "PBEsol": 2.23, "RPBE": 2.54, "r²SCAN with spin–orbit coupling": 2.32}}, "mean_resistivity_of_a_5_nm_line": {"range_across_methods_as_percent_of_their_mean": 17.0, "over_copper's_in_the_same_functional": {"r²SCAN": 1.92, "PBEsol": 1.9, "RPBE": 2.09, "r²SCAN with spin–orbit coupling": 1.98}}, "notes_on_the_results": {"doubts": ["In RPBE the program warned that its phonons hadn't converged with their meshes."]}, "run_times": ["r²SCAN relaxation of the crystal, with a search for lower electronic states, in the DFT code (4 atoms): 36 s on 32 vCPUs (AMD EPYC 9755).", "PBEsol relaxation of the crystal, with a search for lower electronic states, in the DFT code (4 atoms): 26 s on 32 vCPUs (AMD EPYC 9755).", "RPBE relaxation of the crystal, with a search for lower electronic states, in the DFT code (4 atoms): 30 s on 32 vCPUs (AMD EPYC 9755).", "r²SCAN phonons and phonon-limited resistivity, in the DFT code (4 atoms): 435 s on 32 vCPUs (AMD EPYC).", "PBEsol phonons and phonon-limited resistivity, in the DFT code (4 atoms): 426 s on 32 vCPUs (AMD EPYC 9755).", "RPBE phonons and phonon-limited resistivity, in the DFT code (4 atoms): 278 s on 32 vCPUs (Intel Xeon).", "r²SCAN with spin–orbit coupling phonons and phonon-limited resistivity, in the DFT code (4 atoms): 88 s on one H100."]}